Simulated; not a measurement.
{"formula": "Co2MnGa", "space_group": "Fm-3m", "property": "phonon spectrum", "method": {"name": "harmonic phonons by finite displacements in r²SCAN", "program": "The DFT code for the forces and phonopy 4.13 for the interpolation, with our own scripts for the force constants and sums", "known_error": "In our tests on crystals that r²SCAN makes magnetic metals, the highest optical frequency at Γ, without any longitudinal shift, was typically 4% from the measured one and at worst 19% (12 crystals), but it gave a stable ferromagnet (hcp Co) a large imaginary mode in two programs."}, "notes": ["The force constants are from frozen waves at 6 distinct wavevectors, on a superlattice that is at least 11 Å across.", "The electrons are smeared by 0.15 eV, which weakens any anomaly that comes from the Fermi surface.", "The sums over the modes are given whether or not the crystal survives to each temperature, and leave out anharmonicity, thermal expansion, the electrons' part and the spins' part.", "The k-points can move a metal's low modes far: in our tests a denser mesh raised one by half in one metal, and made a large imaginary one real in another.", "An instability that the Fermi surface causes between the calculated wavevectors could be missed, as could a weak one to a uniform strain.", "The Debye temperature is that of a Debye spectrum with the same mean frequency, and can lie far from the usual one, which rests on the sound waves.", "The dispersion's lines are in the reciprocal axes of the conventional cell, and run from Γ up to the wave that doubles the primitive cell. A point with * is interpolated, which is least sure for the lowest branches, and can make a real mode imaginary.", "The remaining notes are on the crystal's structure and ground state.", "r²SCAN can give a metal moments that are too large, or that the real one lacks, and can choose the wrong order."], "values": {"has_imaginary_modes": false, "highest_frequency_cm-1": 305, "optical_frequencies_at_gamma_cm-1": [227, 227, 227, 233, 233, 233, 277, 277, 277], "frequencies_at_zone_boundary_cm-1": {"X": [124, 124, 187, 214, 214, 219, 219, 221, 233, 277, 305, 305], "L": [141, 141, 154, 154, 190, 219, 248, 263, 269, 269, 274, 274]}, "dispersion_cm-1": {"(ζ, 0, 0)": {"ζ = 0": [0, 0, 0, 227, 227, 227, 233, 233, 233, 277, 277, 277], "ζ = 1/4*": [61, 61, 80, 196, 196, 227, 227, 260, 260, 276, 276, 278], "ζ = 1/2": [119, 119, 148, 163, 163, 215, 228, 262, 262, 281, 288, 288], "ζ = 3/4*": [134, 134, 175, 175, 185, 211, 231, 245, 245, 279, 301, 301], "ζ = 1": [124, 124, 187, 214, 214, 219, 219, 221, 233, 277, 305, 305]}, "(ζ, ζ, 0)": {"ζ = 0": [0, 0, 0, 227, 227, 227, 233, 233, 233, 277, 277, 277], "ζ = 1/4*": [54, 83, 128, 181, 187, 227, 229, 263, 264, 274, 277, 280], "ζ = 1/2": [95, 145, 148, 182, 221, 222, 225, 243, 248, 277, 288, 291], "ζ = 3/4*": [117, 148, 176, 192, 211, 216, 221, 229, 249, 286, 290, 299], "ζ = 1": [124, 124, 187, 214, 214, 219, 219, 221, 233, 277, 305, 305]}, "(ζ, ζ, ζ)": {"ζ = 0": [0, 0, 0, 227, 227, 227, 233, 233, 233, 277, 277, 277], "ζ = 1/8*": [41, 41, 83, 196, 212, 212, 245, 245, 258, 275, 277, 277], "ζ = 1/4*": [81, 81, 154, 177, 194, 194, 257, 257, 258, 277, 277, 279], "ζ = 3/8*": [116, 116, 173, 173, 175, 214, 240, 266, 266, 275, 275, 276], "ζ = 1/2": [141, 141, 154, 154, 190, 219, 248, 263, 269, 269, 274, 274]}}, "density_of_states": {"bin_width_cm-1": 20, "percent_of_modes": [0, 0, 0, 1, 2, 3, 8, 7, 9, 8, 11, 12, 12, 10, 18, 1]}, "mean_frequency_cm-1": 215, "mean_frequency_by_element_cm-1": {"Co": 215, "Mn": 235, "Ga": 196}, "debye_temperature_of_the_mean_frequency_K": 413, "widest_gap_cm-1": 0, "zero_point_energy_meV_per_atom": 40.0, "vibrational_free_energy_meV_per_atom": {"50 K": 40, "100 K": 38, "200 K": 26, "298 K": 3, "600 K": -108, "1000 K": -314}, "vibrational_entropy_J_per_K_mol_atoms": {"50 K": 1.1, "100 K": 6.1, "200 K": 17.7, "298 K": 26.3, "600 K": 42.9, "1000 K": 55.5}, "isochoric_heat_capacity_J_per_K_mol_atoms": {"50 K": 3.3, "100 K": 12.1, "200 K": 20.3, "298 K": 22.7, "600 K": 24.4, "1000 K": 24.7}, "isochoric_specific_heat_at_298_K_J_per_g_K": 0.374, "mean_on_site_force_constant_N_per_m": {"Co": 172, "Mn": 189, "Ga": 173}, "rms_displacement_along_one_axis_at_298_K_Å": {"Co": 0.064, "Mn": 0.061, "Ga": 0.065}, "rms_displacement_along_one_axis_at_0_K_Å": {"Co": 0.038, "Mn": 0.038, "Ga": 0.037}}, "measured": ["Measured: Debye temperature 360 K (L21 full Heusler, single crystal, calorimetric, specific heat).", "Measured on Co2MnGa (Fm-3m): highest zone-centre phonon 260 cm⁻¹ (film, room-temperature infrared reflectance and transmittance)."], "structure": {"cell": {"a": 5.677}, "sites": [["Co", "8c", 0.25, 0.25, 0.25], ["Mn", "4a", 0, 0, 0], ["Ga", "4b", 0.5, 0.5, 0.5]], "relaxed_in": "r²SCAN", "starting_structure": "a calculated one from the Materials Project"}, "ground_state": {"method": "r²SCAN", "program": "dft", "energy_above_hull_meV_per_atom": 0, "magnetic_order": "ferromagnetic"}, "notes_on_the_results": {"notes": ["The zone's boundary is listed only where a wave doubles the cell. The softest mode there has 46% of its kinetic energy on Co and 45% on Ga, and moves the atoms mostly across the wavevector. Ga moves furthest.", "The spectrum has no gap wider than 6 cm⁻¹.", "The forces are those of its calculated ferromagnetic order at 0 K."]}, "run_times": {"this_property": ["r²SCAN single point (4 atoms, 3,456 k-points, spin-polarised): 18 s on 4 vCPUs (AMD EPYC).", "r²SCAN single point, 11 runs (spin-polarised): from 87 s (4 atoms, 3,456 k-points) to 16 min (16 atoms, 864 k-points) on 16 vCPUs, summing to 66 min.", "phonopy, phonon spectrum and thermal properties from given force constants (4 atoms): 2 s on 4 vCPUs (AMD EPYC).", "phonopy, phonon density of states from given force constants (4 atoms): 2 s on 4 vCPUs (AMD EPYC).", "phonopy, phonon dispersion from given force constants (4 atoms): 2 s on 4 vCPUs (AMD EPYC).", "Together these used 18 vCPU-hours."]}}